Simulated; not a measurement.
{"formula": "Cu2HfTe3", "space_group": "C2/m", "property": "surface energy and band edges", "of": {"face": "(4 0 -1)", "termination": "Te, with Cu at 0.30 Å beneath it as cut"}, "method": {"name": "r²SCAN on a slab, with HSE06 for the band edges that are marked so", "program": "dft", "known_error": "In our tests on ten faces, ionisation energies were on average 0.4 eV off in HSE06 and 0.8 in r²SCAN, and up to 1.1 and 1.7 too low (MgO), and seven faces' affinities 0.3 and 0.4 eV off on average, and up to 0.9 and 1.2; the surface energy is untested."}, "notes": ["The cut isn't flat, but goes round some atoms.", "The slab is bare and stoichiometric. A learned potential (PET-OMat) chose its cut and starting positions, from which r²SCAN relaxed it, with its middle held. A reconstruction may have been missed.", "The remaining notes are on the crystal's structure and ground state.", "The ground state's two gaps alone don't show whether spin–orbit coupling has inverted the bands.", "r²SCAN puts Cu's and Ag's filled d levels too high, so such a compound's gap is typically 0.6 to 1.1 eV too narrow, and can close."], "caution": "Some of these results are doubtful; see the notes after them.", "structure": {"cell": {"a": 20.421, "b": 4.079, "c": 7.314, "beta": 98.89}, "sites": [["Cu", "4i", 0.0487, 0, 0.1492], ["Cu", "4i", 0.2859, 0, 0.5752], ["Hf", "4i", 0.3535, 0, 0.9469], ["Te", "4i", 0.0807, 0, 0.8226], ["Te", "4i", 0.2496, 0, 0.2176], ["Te", "4i", 0.4152, 0, 0.6389]], "relaxed_in": "r²SCAN", "starting_structure": "a measured one from the Crystallography Open Database", "slab": {"atoms": 60, "thickness_A": 22.4, "surface_cell": {"a": 4.08, "b": 16.62, "gamma": 83.0}}}, "values": {"surface_energy_J_per_m2": 0.23, "ionisation_energy_eV": 4.56, "electron_affinity_eV": 4.35, "ionisation_energy_hse06_eV": 4.83, "electron_affinity_hse06_eV": 4.29, "gap_at_face_eV": 0.21, "tensile_surface_stress_averaged_over_directions_N_per_m": 0.1, "outer_atoms_move_out_from_slab_middle_A": {"Te": 0.04}}, "ground_state": {"method": "r²SCAN", "program": "dft", "energy_above_hull_meV_per_atom": 0, "magnetic_order": "none"}, "notes_on_the_results": {"notes": ["The cut breaks 3.0 Cu–Te (2.68 Å) and 3.0 Hf–Te (3.12 Å) bonds per nm², besides 1.5 Cu–Cu (2.72 Å) contacts, for the two new faces together.", "The values leave out spin–orbit coupling, which takes the crystal's gap from 0.21 to 0.11 eV, and can move both band edges. If it inverts the bands, the real face may have states that cross the gap."]}, "run_times": {"this_property": ["The learned potential PET-OMat, first guess at the structure, which DFT may not use (12 atoms): 10 s on 4 vCPUs (Intel Xeon).", "The learned potential PET-OMat, screening and relaxations of candidate slabs, 3 runs (at most 128 atoms): from 27 s (1 face) to 5.1 min (15 faces) on 16 vCPUs, summing to 6.5 min.", "r²SCAN relaxation in a fixed cell, 6 runs (cell with vacuum): from 29 s (36 atoms, 12 k-points, 4 steps) to 1.9 min (60 atoms, 12 k-points, 5 steps) on 16 vCPUs (AMD EPYC), summing to 5.3 min.", "r²SCAN single point, 6 runs (cell with vacuum): from 16 s (24 atoms, 28 k-points) to 68 s (60 atoms, 14 k-points) on 16 vCPUs (AMD EPYC), summing to 3.6 min.", "r²SCAN single point, 6 runs: from 39 s (24 atoms, 12 k-points, cell with vacuum) to 49 s (36 atoms, 4 k-points, cell with vacuum) on 4 vCPUs (AMD EPYC), summing to 4.3 min.", "r²SCAN single point with band energies, 3 runs (cell with vacuum): from 57 s (36 atoms, 28 k-points, bands at 26 k-points) to 2.9 min (60 atoms, 14 k-points, bands at 24 k-points) on 16 vCPUs (AMD EPYC), summing to 5.5 min.", "r²SCAN single point with band energies, 2 runs (12 atoms, bands at 1 k-point): 16 s (64 k-points) and 20 s (80 k-points) on 4 vCPUs (AMD EPYC).", "HSE06 single point with band energies, 3 runs (12 atoms, 64 k-points): from 43 s (bands at 11 k-points) to 57 s (bands at 3 k-points) on 16 vCPUs (AMD EPYC), summing to 2.5 min.", "HSE06 single point (12 atoms, 64 k-points): 5.5 min on 16 vCPUs (AMD EPYC).", "HSE06 single point, 3 runs (cell with vacuum): from 81 s (24 atoms, 12 k-points) to 2.5 min (36 atoms, 4 k-points) on 16 vCPUs, summing to 5.8 min.", "Together these used 9.6 vCPU-hours.", "These runs were for 3 cuts of its faces together."]}}